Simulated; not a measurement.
{"formula": "CaCdFeF6", "space_group": "P4_2nm", "property": "magnetic ground state among collinear orders", "method": {"name": "r²SCAN+U (U = 2.5 eV on Fe)", "program": "dft", "known_error": "On oxides and halides with a U in our tests, it told rightly whether a magnet has a net moment or is an antiferromagnet in 158 of 184, missed measured ordered moments by 0.3 μB on average, and gave an order to 10 of 11 that really have none. Its competing phases and elements may have used any of our builds. Put on one zero, their energies agreed within 0.13 meV per atom in nine of ten, but about one magnetic run in fifty ended in another state."}, "notes": ["The moments are spins alone, and a site's is that within a sphere whose radius is about 0.4 of its atom's shortest bond.", "A label such as F3 counts that element's sites, in the structure's order.", "In our tests on five chlorides and bromides, the gap in r²SCAN with a U was up to 1.5 eV too narrow. We have tested no fluoride, whose gap may be several eV too narrow."], "caution": "Some of these results are doubtful; see the notes after them.", "structure": {"cell": {"a": 4.996, "c": 10.363}, "sites": [["Ca", "2a", 0, 0, 0], ["Cd", "2a", 0, 0, 0.3316], ["Fe", "2a", 0, 0, 0.6659], ["F", "4c", 0.1867, 0.1867, 0.5067], ["F", "4c", 0.1897, 0.1897, 0.8247], ["F", "4c", 0.212, 0.212, 0.1666]], "relaxed_in": "r²SCAN+U (U = 2.5 eV on Fe)", "starting_structure": "a calculated one from the Alexandria database"}, "values": {"magnetic_order": "ferromagnetic", "kind_of_order_is_decided_in_this_method": false, "net_moment_μB_per_formula_unit": 4.0, "magnetisation_T": 0.36, "site_moments_μB": {"Fe": 3.48, "F3": 0.03}, "list_of_orders": [{"order": "spins opposed in half of the Fe–Fe pairs at 5.00 Å and half at 6.27 Å", "energy_meV_per_magnetic_atom": -0.2}, {"order": "spins opposed in all of the Fe–Fe pairs at 5.00 Å and half at 6.27 Å", "energy_meV_per_magnetic_atom": -0.1}, {"order": "parallel spins", "energy_meV_per_magnetic_atom": 0}, {"order": "spins opposed in none of the Fe–Fe pairs at 5.00 Å and half at 6.27 Å", "energy_meV_per_magnetic_atom": 0.1}]}, "ground_state": {"method": "r²SCAN+U", "program": "dft", "energy_above_hull_meV_per_atom": 52}, "notes_on_the_results": {"notes": ["By their coarse meshes of k-points, the list's energies can be several meV off.", "The lowest orders that were compared lie within 1 meV per magnetic atom of each other, so in this method the crystal would order only below about 10 K, if at all, unless other pairs of spins couple more strongly.", "The magnetic order is undecided, since the lowest states are too close to rank with confidence. One of them has opposed spins and no net moment, and the values are for another.", "No state is clearly lower than this one, of those found from eight collinear starts. The list's distances and energies, per Fe, are from rougher runs with fewer k-points, on the structure relaxed from parallel spins. With the full k-points, and relaxed only where that promised a gain, the best other state lies 0.2 meV per Fe lower. That is so slight that parallel spins are shown by convention. The gap depends on the order: in r²SCAN+U and on the same k-points, another state, with opposed spins and no net moment, has a gap that is 0.11 eV wider. The list leaves out further states, from +0.1 up.", "The electrons with a U may settle in several states, and this is the lowest that a search found in this cell."]}}